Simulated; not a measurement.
{"material": "P6₃/mmc Ti₂AlN(0001) on P6₃/mmc RhTe(10-10)", "family": "joints between two conductors", "design": {"substrate": "RhTe", "film": "Ti2AlN", "fit": 1}, "method": "One abrupt interface between two stoichiometric slabs in vacuum, at 0 K, with the film strained to the substrate. Indices are on the axes of each space group's standard setting. Each crystal was relaxed beforehand in r²SCAN+rVV10 in VASP. The learned potential PET-MAD ranked its faces and endings, and with D3 chose the arrangement, and but for magnetic metals and some other magnets set the film's thinning and inner displacements and each slab's far face, which DFT holds as they are. r²SCAN+rVV10 in our DFT code (PAW, 480 eV, dipole correction) relaxed up to 6 Å on each side of the interface, and the same atoms of each slab alone, for up to three pairs of endings. The values are those of the pair with the highest work of separation less the cost of its two cuts, which is the potential's less what the bare slabs gain in DFT.", "check_against_measurements": {"summary": "The works were compared with published values for 30 pairs. The 6 pairs of solid elements, whose values rest on estimated surface energies, were 0.27 J/m² off (root mean square), but the 24 of a metal on a carbide, nitride or boride, mostly measured as liquid drops and then raised by 28% (the median by which the solid metals' calculated surface energies exceed their liquids' measured surface tensions), were 1.3 J/m² too high on average, and their differences hardly beat predicting none (1.15 against 1.26 J/m²). The work functions of 41 faces, nearly all of elements, were 0.31 eV off, and 0.11 eV too low on average. Works between other compounds, and the distance, are unchecked. About a fifth of the library was added after this comparison: most of its magnets, ordered alloys and semimetals, every crystal of over 24 atoms, and those with Pr, Nd or a noble gas.", "properties": {"work of separation": {"bar": "missed, with an error in a change of 1.18 J/m², against a bar of 0.45 and 1.44 for predicting no change", "least_change_taken_as_resolved": "1.45 J/m²"}, "contact potential": {"bar": "missed, with an error in a change of 0.41 eV, against a bar of 0.30 and 0.82 for predicting no change", "least_change_taken_as_resolved": "0.45 eV"}}}, "warnings": ["Nothing tests how far the two crystals would react in time, or whether this interface could be grown. Other faces, endings or oxygen contents can give very different values."], "caution": "Some of these results are doubtful; see the notes after them.", "substrate": {"formula": "RhTe", "space_group": "P6_3/mmc", "lattice_lengths_A": [4.006, 4.006, 5.693], "face": "(10-10)", "cells_in_the_ending": 1, "outer_planes_before_relaxing": "Te, Rh₂ at 1.2 Å, Te at 2.3 Å", "on_the_relaxed_bare_face": "each element's outermost atom lies at a depth of 0.0 Å for Te and 1.2 Å for Rh", "bare_work_function_eV": 4.8}, "film": {"formula": "Ti2AlN", "space_group": "P6_3/mmc", "lattice_lengths_A": [2.975, 2.975, 13.605], "face": "(0001)", "cells_in_the_ending": 1, "outer_planes_before_relaxing": "Ti, N at 1.2 Å, Ti at 2.3 Å", "on_the_relaxed_bare_face": "each element's outermost atom lies at a depth of 0.0 Å for Ti, 1.1 Å for N and 4.5 Å for Al", "note": "The lattice lengths are the unstrained crystal's, and the bare levels the strained film's.", "bare_work_function_eV": 4.88}, "fit": "12 cells of Ti₂AlN(0001) on 4 of RhTe(10-10), with [11-20] along [0001], in 91.2 Å² and 160 atoms; the film is strained by +3.6% and −4.3% in the plane and +0.3% along its normal", "values": {"work_of_separation_J_per_m2": 3.95, "shortest_distance_across_A": 2.54, "contact_potential_eV": 0.08}, "standard_errors": {}, "definitions": {"work_of_separation_J_per_m2": "The energy to part the interface into two relaxed slabs, with the film still strained.", "shortest_distance_across_A": "The shortest distance between an atom of the substrate and one of the film.", "contact_potential_eV": "The film's work function less the substrate's, on the bare faces that join."}, "search": ["the learned potential PET-MAD, with D3's dispersion, relaxed 32 placings of 2 pairs of endings, and has a work of separation of 4.23 J/m² for this one", "RhTe ends, before relaxing and in one cell of its face, in Te, Rh₂ at 1.2 Å, Te at 2.3 Å", "Ti₂AlN ends, before relaxing and in one cell of its face, in Ti, N at 1.2 Å, Ti at 2.3 Å"], "other_endings": [], "bonding": "shortest distance across 2.54 Å (Ti–Rh, the film's atom first); contacts within 1.17 times their covalent radii and 0.7 Å of both atoms' shortest: Ti–Rh 26.3 per nm² at 2.54–2.74 Å, Ti–Te 13.2 per nm² at 2.74–3.09 Å", "structure": {"cell_A": [[0.0, 5.693, 0.0], [-16.023, 0.0, 0.0], [0.0, 0.0, 40.32]], "symbols": "Te Rh Rh Te Te Rh Rh Te Te Rh Rh Te Te Rh Rh Te Te Rh Rh Te Te Rh Rh Te Te Rh Rh Te Te Rh Rh Te Te Rh Rh Te Te Rh Rh Te Te Rh Rh Te Te Rh Rh Te Te Rh Rh Te Te Rh Rh Te Te Rh Rh Te Te Rh Rh Te Al Ti N Ti Al Ti N Ti Al Ti N Ti Al Ti N Ti Al Ti N Ti Al Ti N Ti Al Ti N Ti Al Ti N Ti Al Ti N Ti Al Ti N Ti Al Ti N Ti Al Ti N Ti Al Ti N Ti Al Ti N Ti Al Ti N Ti Al Ti N Ti Al Ti N Ti Al Ti N Ti Al Ti N Ti Al Ti N Ti Al Ti N Ti Al Ti N Ti Al Ti N Ti Al Ti N Ti", "substrate_atoms": 64, "positions_from_the_learned_potential_A": [[-12.02, 1.42, 7.15], [-10.02, 0.05, 8.39], [-10.01, 2.79, 8.38], [-8.01, 4.27, 9.34], [-10.01, 1.42, 10.61], [-8.01, 5.69, 11.69], [-8.01, 2.85, 11.69], [-10.01, 4.27, 12.87], [-12.02, 1.42, 14.02], [-10.03, 0.03, 15.28], [-9.96, 2.94, 15.17], [-8.02, 4.33, 16.44], [-9.71, 1.59, 17.36], [-13.41, 0.91, 19.81], [-10.53, 2.1, 19.83], [-10.44, 4.98, 19.6], [-8.01, 1.42, 7.15], [-6.01, 0.05, 8.39], [-6.01, 2.79, 8.38], [-4.01, 4.27, 9.34], [-6.01, 1.42, 10.61], [-4.01, 5.69, 11.69], [-4.01, 2.85, 11.69], [-6.01, 4.27, 12.87], [-8.01, 1.42, 14.02], [-5.98, 0.04, 15.28], [-6.08, 2.94, 15.18], [-4.0, 4.27, 16.35], [-6.21, 1.59, 17.38], [-7.86, 0.92, 19.72], [-8.05, 3.68, 19.77], [-5.62, 4.95, 19.58], [-4.01, 1.42, 7.15], [-2.01, 0.05, 8.39], [-2.0, 2.79, 8.38], [-0.0, 4.27, 9.34], [-2.0, 1.42, 10.61], [-0.0, 5.69, 11.69], [-16.02, 2.85, 11.69], [-2.0, 4.27, 12.87], [-4.01, 1.42, 14.02], [-1.96, 5.61, 15.16], [-2.03, 2.82, 15.24], [-0.0, 4.2, 16.37], [-1.69, 1.29, 17.32], [-2.47, 0.97, 19.83], [-5.29, 2.19, 19.81], [-2.31, 3.78, 19.59], [-0.0, 1.42, 7.15], [-14.02, 0.05, 8.39], [-14.02, 2.79, 8.38], [-12.02, 4.27, 9.34], [-14.02, 1.42, 10.61], [-12.02, 5.69, 11.69], [-12.02, 2.85, 11.69], [-14.02, 4.27, 12.87], [-16.02, 1.42, 14.02], [-14.06, 5.62, 15.18], [-14.01, 2.82, 15.24], [-12.02, 4.27, 16.35], [-14.36, 1.3, 17.35], [-15.99, 5.2, 19.85], [-15.93, 2.27, 19.83], [-13.64, 3.79, 19.58], [-16.0, 2.28, 33.17], [-15.06, 0.85, 30.94], [-14.16, 2.28, 29.77], [-15.93, 2.28, 28.6], [-15.01, 0.85, 26.39], [-15.93, 2.28, 24.21], [-14.17, 2.29, 23.01], [-15.07, 0.87, 21.81], [-2.64, 3.7, 33.17], [-1.71, 2.28, 30.94], [-0.81, 3.7, 29.77], [-2.58, 3.7, 28.6], [-1.66, 2.28, 26.39], [-2.6, 3.7, 24.19], [-0.83, 3.71, 23.06], [-1.69, 2.26, 21.89], [-16.0, 5.13, 33.17], [-15.06, 3.7, 30.94], [-14.16, 5.12, 29.77], [-15.93, 5.12, 28.6], [-15.01, 3.7, 26.39], [-15.93, 5.13, 24.21], [-14.17, 5.13, 23.01], [-15.12, 3.71, 21.91], [-2.64, 0.86, 33.17], [-1.71, 5.12, 30.94], [-0.81, 0.85, 29.77], [-2.58, 0.85, 28.6], [-1.66, 5.12, 26.39], [-2.6, 0.85, 24.2], [-0.81, 0.86, 23.07], [-1.7, 5.16, 21.9], [-5.32, 2.28, 33.17], [-4.38, 0.85, 30.94], [-3.48, 2.28, 29.77], [-5.25, 2.28, 28.6], [-4.33, 0.85, 26.39], [-5.26, 2.27, 24.16], [-3.49, 2.27, 23.0], [-4.35, 0.86, 21.78], [-7.99, 3.7, 33.17], [-7.05, 2.28, 30.94], [-6.15, 3.7, 29.77], [-7.92, 3.7, 28.6], [-7.0, 2.28, 26.39], [-7.91, 3.69, 24.19], [-6.15, 3.69, 22.99], [-7.06, 2.26, 21.76], [-5.32, 5.13, 33.17], [-4.38, 3.7, 30.94], [-3.48, 5.12, 29.77], [-5.25, 5.12, 28.6], [-4.33, 3.7, 26.39], [-5.25, 5.12, 24.16], [-3.49, 5.12, 23.0], [-4.38, 3.68, 21.83], [-7.99, 0.86, 33.17], [-7.05, 5.12, 30.94], [-6.15, 0.85, 29.77], [-7.92, 0.85, 28.6], [-7.0, 5.12, 26.39], [-7.92, 0.85, 24.19], [-6.16, 0.85, 22.99], [-7.11, 5.12, 21.88], [-10.66, 2.28, 33.17], [-9.72, 0.85, 30.94], [-8.82, 2.28, 29.77], [-10.59, 2.28, 28.6], [-9.67, 0.85, 26.39], [-10.6, 2.27, 24.18], [-8.81, 2.26, 23.03], [-9.69, 0.86, 21.84], [-13.33, 3.7, 33.17], [-12.39, 2.28, 30.94], [-11.49, 3.7, 29.77], [-13.26, 3.7, 28.6], [-12.34, 2.28, 26.39], [-13.25, 3.7, 24.18], [-11.5, 3.7, 23.0], [-12.38, 2.27, 21.8], [-10.66, 5.13, 33.17], [-9.72, 3.7, 30.94], [-8.82, 5.12, 29.77], [-10.59, 5.12, 28.6], [-9.67, 3.7, 26.39], [-10.6, 5.12, 24.17], [-8.84, 5.11, 23.03], [-9.72, 3.66, 21.88], [-13.33, 0.86, 33.17], [-12.39, 5.12, 30.94], [-11.49, 0.85, 29.77], [-13.26, 0.85, 28.6], [-12.34, 5.12, 26.39], [-13.26, 0.86, 24.17], [-11.5, 0.85, 23.0], [-12.4, 5.14, 21.83]], "relaxed_positions_A": [[-12.02, 1.42, 7.15], [-10.02, 0.05, 8.39], [-10.01, 2.79, 8.38], [-8.01, 4.27, 9.34], [-10.01, 1.42, 10.61], [-8.01, 5.69, 11.69], [-8.01, 2.85, 11.69], [-10.01, 4.27, 12.87], [-12.02, 1.42, 14.02], [-10.04, 0.05, 15.23], [-9.98, 2.94, 15.15], [-8.01, 4.34, 16.39], [-9.83, 1.62, 17.39], [-13.36, 0.88, 19.93], [-10.61, 2.04, 19.96], [-10.32, 4.97, 19.7], [-8.01, 1.42, 7.15], [-6.01, 0.05, 8.39], [-6.01, 2.79, 8.38], [-4.01, 4.27, 9.34], [-6.01, 1.42, 10.61], [-4.01, 5.69, 11.69], [-4.01, 2.85, 11.69], [-6.01, 4.27, 12.87], [-8.01, 1.42, 14.02], [-5.97, 0.03, 15.22], [-6.08, 2.92, 15.17], [-4.01, 4.26, 16.35], [-6.14, 1.56, 17.39], [-7.89, 0.78, 19.9], [-8.05, 3.51, 19.93], [-5.67, 4.82, 19.69], [-4.01, 1.42, 7.15], [-2.01, 0.05, 8.39], [-2.0, 2.79, 8.38], [-0.0, 4.27, 9.34], [-2.0, 1.42, 10.61], [-0.0, 5.69, 11.69], [-16.02, 2.85, 11.69], [-2.0, 4.27, 12.87], [-4.01, 1.42, 14.02], [-1.97, 5.62, 15.15], [-2.03, 2.82, 15.21], [-0.0, 4.21, 16.38], [-1.92, 1.27, 17.37], [-2.6, 0.93, 19.96], [-5.34, 2.08, 19.93], [-2.26, 3.7, 19.69], [-0.0, 1.42, 7.15], [-14.02, 0.05, 8.39], [-14.02, 2.79, 8.38], [-12.02, 4.27, 9.34], [-14.02, 1.42, 10.61], [-12.02, 5.69, 11.69], [-12.02, 2.85, 11.69], [-14.02, 4.27, 12.87], [-16.02, 1.42, 14.02], [-14.07, 5.64, 15.16], [-13.98, 2.83, 15.21], [-12.02, 4.29, 16.35], [-14.22, 1.31, 17.39], [-16.02, 5.17, 19.94], [-15.92, 2.2, 19.91], [-13.67, 3.79, 19.69], [-15.96, 2.21, 33.31], [-15.02, 0.79, 31.07], [-14.12, 2.21, 29.91], [-15.9, 2.21, 28.74], [-14.97, 0.79, 26.53], [-15.92, 2.22, 24.31], [-14.14, 2.23, 23.11], [-15.01, 0.81, 21.94], [-2.61, 3.64, 33.31], [-1.67, 2.21, 31.07], [-0.77, 3.64, 29.91], [-2.54, 3.64, 28.74], [-1.62, 2.21, 26.53], [-2.58, 3.63, 24.29], [-0.81, 3.64, 23.14], [-1.66, 2.17, 21.98], [-15.96, 5.06, 33.31], [-15.02, 3.64, 31.07], [-14.12, 5.06, 29.91], [-15.9, 5.06, 28.74], [-14.97, 3.63, 26.53], [-15.92, 5.07, 24.31], [-14.14, 5.07, 23.11], [-15.12, 3.65, 22.01], [-2.61, 0.79, 33.31], [-1.67, 5.06, 31.07], [-0.77, 0.79, 29.91], [-2.54, 0.79, 28.74], [-1.62, 5.06, 26.53], [-2.59, 0.78, 24.3], [-0.78, 0.8, 23.16], [-1.67, 5.1, 22.0], [-5.28, 2.21, 33.31], [-4.34, 0.79, 31.07], [-3.44, 2.21, 29.91], [-5.21, 2.21, 28.74], [-4.29, 0.79, 26.53], [-5.24, 2.2, 24.28], [-3.46, 2.2, 23.11], [-4.33, 0.79, 21.91], [-7.95, 3.64, 33.31], [-7.01, 2.21, 31.07], [-6.11, 3.64, 29.91], [-7.88, 3.64, 28.74], [-6.96, 2.21, 26.53], [-7.9, 3.62, 24.31], [-6.13, 3.62, 23.11], [-7.0, 2.18, 21.93], [-5.28, 5.06, 33.31], [-4.34, 3.64, 31.07], [-3.44, 5.06, 29.91], [-5.21, 5.06, 28.74], [-4.29, 3.63, 26.53], [-5.24, 5.04, 24.28], [-3.47, 5.04, 23.1], [-4.37, 3.59, 21.94], [-7.95, 0.79, 33.31], [-7.01, 5.06, 31.07], [-6.11, 0.79, 29.91], [-7.88, 0.79, 28.74], [-6.96, 5.06, 26.53], [-7.91, 0.78, 24.31], [-6.13, 0.76, 23.11], [-7.11, 5.04, 22.01], [-10.62, 2.21, 33.31], [-9.68, 0.79, 31.07], [-8.78, 2.21, 29.91], [-10.55, 2.21, 28.74], [-9.63, 0.79, 26.53], [-10.6, 2.21, 24.29], [-8.79, 2.2, 23.15], [-9.67, 0.82, 21.97], [-13.29, 3.64, 33.31], [-12.35, 2.21, 31.07], [-11.45, 3.64, 29.91], [-13.22, 3.64, 28.74], [-12.3, 2.21, 26.53], [-13.25, 3.64, 24.28], [-11.48, 3.65, 23.1], [-12.34, 2.2, 21.92], [-10.62, 5.06, 33.31], [-9.68, 3.64, 31.07], [-8.78, 5.06, 29.91], [-10.55, 5.06, 28.74], [-9.63, 3.63, 26.53], [-10.59, 5.06, 24.29], [-8.82, 5.05, 23.14], [-9.68, 3.59, 22.0], [-13.29, 0.79, 33.31], [-12.35, 5.06, 31.07], [-11.45, 0.79, 29.91], [-13.22, 0.79, 28.74], [-12.3, 5.06, 26.53], [-13.25, 0.8, 24.28], [-11.47, 0.79, 23.1], [-12.39, 5.09, 21.93]], "largest_force_eV_per_A": 0.061}, "notes_on_the_results": {"warnings": ["The joined cell has rearranged, moving an atom of Rh in RhTe by 2.1 Å, and another search could end elsewhere."]}, "run_times": ["structure search with the learned potential PET-MAD and D3 (160 atoms): 432 s on 16 vCPUs (AMD EPYC).", "r²SCAN+rVV10 relaxation of a slab in our DFT code, 3 runs (64 to 160 atoms): 120 to 713 s each on 16 vCPUs (AMD EPYC).", "r²SCAN+rVV10 single point of a slab in our DFT code, 3 runs (64 to 160 atoms): 38 to 580 s each on 16 vCPUs (Intel Xeon)."]}